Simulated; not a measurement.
{"formula": "Ba5Nb4O15", "space_group": "P-3m1", "property": "orbital make-up of the electronic states", "method": {"name": "r²SCAN, with Löwdin's projections of the states", "program": "our DFT code", "known_error": "In our tests on 61 crystals, our DFT code and VASP agreed within 0.05 eV on a centre and 1 point on a share nine times in ten, but another choice of orbitals often changes a share by 10 to 60% of itself, and typically moves a centre by 0.1 eV, or by 0.3 for an early metal's d and 0.7 for a metal's p."}, "notes": ["Our DFT code projects the states on free atoms' orbitals, made orthogonal by Löwdin's method, and our own script averages over energy, so counts and shares are approximate.", "A shell's centre is the mean energy of the middle 80% of its filled states, over all its element's atoms, and its marks are the means around their 10% and 90% points. Its count includes its share of the bonds, so a formally empty shell has one too.", "What a shell has below the lowest energy that is counted, as in the 2s bands of N, O and F, is left out, so its count can be short.", "Energies are from the valence-band top, and states are counted down to −12 eV, or −17 for Ba 5p. A shell may have gaps between its marks, so its centre is a mean and needn't be a level. Weight in a distant band can pull a mark far out, and the centre too.", "The shares of the highest filled and the lowest empty state are means over any states that are degenerate with them. Those within 0.3 eV can differ, since a flatter band nearby can outweigh that state.", "The rest of the states lies in shells that aren't named, such as most elements' outer s, or in no orbital, as between the atoms. Most metals' empty p shells aren't projected on, so their neighbours' counts and shares take in part of that weight.", "The empty d shell of Ba is projected on for the shares, and not for the counts.", "The d shell of Ba is wide enough to take in part of the neighbours' states, so its weight in the filled states can be too high.", "These states are calculated without spin–orbit coupling, which would split Ba 5p.", "The remaining notes are on the crystal's structure and ground state.", "In a wide-gap oxide of Ti, V, Nb, Ta, Mo or W, the gap in r²SCAN is typically 0 to 15% below the measured edge of absorption, by our tests."], "structure": {"cell": {"a": 5.811, "c": 11.821}, "sites": [["Ba", "1a", 0, 0, 0], ["Ba", "2d", "1/3", "2/3", 0.2083], ["Ba", "2d", "1/3", "2/3", 0.5708], ["Nb", "2c", 0, 0, 0.317], ["Nb", "2d", "1/3", "2/3", 0.8948], ["O", "3e", 0.5, 0, 0], ["O", "6i", 0.1634, 0.8366, 0.3871], ["O", "6i", 0.1696, 0.8304, 0.8082]], "relaxed_in": "r²SCAN", "starting_structure": "a measured one from the Crystallography Open Database"}, "values": {"filled_shells": {"Ba 5p": {"electrons_per_atom": 5.9, "centre_eV": -10.19, "lower_mark_eV": -10.7, "upper_mark_eV": -8.8}, "Nb 4d": {"electrons_per_atom": 2.6, "centre_eV": -3.14, "lower_mark_eV": -4.7, "upper_mark_eV": -1.8}, "O 2p": {"electrons_per_atom": 5.0, "centre_eV": -1.79, "lower_mark_eV": -3.8, "upper_mark_eV": -0.4}}, "shares_within_0.3_eV_of_the_valence_band_top_percent": {"O 2p": 97, "Ba 5d": 2, "the rest": 1}, "shares_within_0.3_eV_of_the_conduction_band_bottom_percent": {"Nb 4d": 74, "O 2p": 18, "Ba 5d": 4, "the rest": 3}, "shares_of_the_highest_filled_state_percent": {"O 2p": 99, "the rest": 1}, "shares_of_the_lowest_empty_state_percent": {"Nb 4d": 76, "O 2p": 14, "Ba 5d": 4, "the rest": 6}}, "ground_state": {"method": "r²SCAN", "program": "our DFT code", "energy_above_hull_meV_per_atom": 0, "magnetic_order": "none"}, "notes_on_the_results": {"notes": ["The highest energy at which Ba 5p holds most of the states is −9.82 eV, and the next band begins 5.25 eV above that."]}, "run_times": {"this_property": ["Our DFT code, r²SCAN single point with density of states, 2 runs (24 atoms, 75 k-points, 605-point k-mesh for the density of states): 14 to 22 s each on 16 vCPUs (AMD EPYC).", "Of these, the runs added for the analysis of the shells used 5.9 vCPU-minutes.", "Of these, the runs added for the analysis of the band edges used 3.7 vCPU-minutes."]}}